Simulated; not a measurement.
{"formula": "Ba2PdGa3Sn4", "space_group": "P-4m2", "property": "relaxed structure and formation energy", "method": {"name": "r²SCAN", "program": "dft", "known_error": "On alloys and other crystals with few anions or none in our tests, it missed measured formation enthalpies by 0.05 eV per atom and volumes by 1.5% on average. Its competing phases and elements may have used any of our builds. Put on one zero, their energies agreed within 0.13 meV per atom in nine of ten, but about one magnetic run in fifty ended in another state."}, "notes": ["A learned potential took the relaxation's first steps, and DFT finished it. No distortion of lower symmetry was looked for, except any that an order of spins or orbitals brings, so the crystal may be unstable against one.", "The values with spin–orbit coupling rest on a further run, with no atom moved. All the others leave it out.", "The hull is built from a list of measured and predicted phases of these elements, in the same method. Most of those were relaxed by a learned potential and then loosely by DFT, which in a few left the potential's cell as it was.", "In our tests the cohesive energies of 22 transition metals missed by 0.4 eV per atom on average, and a compound carries its elements' errors in proportion.", "The states at the Fermi level are averaged over about 0.1 eV.", "A label such as Ga1 counts that element's sites, in the structure's order.", "Our list of phases has no other structure of this formula, so none was compared.", "r²SCAN puts grey tin, the reference for Sn, about 0.1 eV per atom too far below white tin, the metal (against the real difference in Mehl et al., arXiv:2010.07168). So a metal's formation energy can be about 0.1 eV too high for each Sn atom, as our fit to measured intermetallics also finds, with a wide scatter. That changes its energy above the hull only where elemental Sn is a competing phase."], "structure": {"cell": {"a": 4.911, "c": 10.944}, "sites": [["Ba", "2g", 0, 0.5, 0.2393], ["Pd", "1a", 0, 0, 0], ["Ga", "1b", 0.5, 0.5, 0], ["Ga", "2g", 0, 0.5, 0.6307], ["Sn", "1c", 0.5, 0.5, 0.5], ["Sn", "1d", 0, 0, 0.5], ["Sn", "2g", 0, 0.5, 0.8807]], "relaxed_in": "r²SCAN", "before_relaxation": {"source": "a calculated one from the Alexandria database", "space_group": "P-4m2", "cell": {"a": 4.971, "c": 10.998}, "sites": [["Ba", "2g", 0, 0.5, 0.2391], ["Pd", "1a", 0, 0, 0], ["Ga", "1b", 0.5, 0.5, 0], ["Ga", "2g", 0, 0.5, 0.6324], ["Sn", "1c", 0.5, 0.5, 0.5], ["Sn", "1d", 0, 0, 0.5], ["Sn", "2g", 0, 0.5, 0.8839]]}}, "values": {"formation_energy_eV_per_atom": -0.497, "energy_above_hull_meV_per_atom": 84, "cohesive_energy_eV_per_atom": 3.47, "band_gap_eV": 0.0, "states_at_fermi_level_per_eV_per_atom": 0.4, "unenhanced_sommerfeld_coefficient_mJ_per_K2_per_mol_of_atoms": 0.94, "density_g_per_cm3": 6.7, "volume_Å3_per_atom": 26.39, "magnetic_order": "none", "formation_energy_with_spin_orbit_eV_per_atom": -0.496, "band_gap_with_spin_orbit_eV": 0.0, "states_at_fermi_level_with_spin_orbit_per_eV_per_atom": 0.4, "dimensions_of_bonding": 3, "is_polar": false, "nearest_neighbours_Å": {"Ga–Sn": 2.74, "Pd–Sn": 2.78, "Ba–Pd": 3.59}, "neighbours": {"Ba": "2 Pd at 3.59 Å, 6 Ga (2 at 3.59 and 4 at 3.75 Å) and 9 Sn (4 at 3.71, 4 at 3.76 and 1 at 3.92 Å)", "Pd": "4 Sn at 2.78 Å, 4 Ga at 3.47 Å and 4 Ba at 3.59 Å", "Ga1": "4 Sn at 2.78 Å, 4 Pd at 3.47 Å and 4 Ba at 3.59 Å", "Ga2": "5 Sn (1 at 2.74 and 4 at 2.84 Å) and 4 Ba at 3.75 Å", "Sn1 and Sn2": "4 Ga at 2.84 Å, 4 Sn at 3.47 Å and 4 Ba at 3.76 Å [distorted cuboctahedron]", "Sn3": "3 Ga (1 at 2.74 and 2 at 2.78 Å), 2 Pd at 2.78 Å and 5 Ba (4 at 3.71 and 1 at 3.92 Å)"}, "lowest_mixture_of_other_formulas": [{"formula": "BaPdSn3", "space_group": "I4mm", "share_of_atoms": 0.5, "formation_energy_eV_per_atom": -0.674, "structure_is_from": "the Materials Project"}, {"formula": "BaGa4", "space_group": "I4/mmm", "share_of_atoms": 0.375, "formation_energy_eV_per_atom": -0.509, "structure_is_from": "the Materials Project"}, {"formula": "BaSn2", "space_group": "P-3m1", "share_of_atoms": 0.075, "formation_energy_eV_per_atom": -0.696, "structure_is_from": "the Materials Project"}, {"formula": "Sn", "share_of_atoms": 0.05}], "energy_above_that_mixture_meV_per_atom": 84}, "notes_on_the_results": {"notes": ["The formation energy is relative to bcc Ba, fcc Pd (ferromagnetic in r²SCAN, unlike the real metal; the moments lower that metal by about 10 meV per Pd atom), α-Ga and grey Sn.", "No moments survive from a start with parallel spins."]}, "run_times": {"relaxation_and_ground_state": ["The learned potential PET-MAD, first guess at the structure, which DFT may not use (10 atoms): 9 s on 4 vCPUs (AMD EPYC).", "r²SCAN single point, 4 runs (10 atoms): from 7 s (128 k-points, light settings) to 28 s (384 k-points) on 4 vCPUs (AMD EPYC), summing to 64 s.", "r²SCAN relaxation (10 atoms, 144 k-points, 4 steps): 8 s on 16 vCPUs (AMD EPYC).", "r²SCAN single point with band energies (10 atoms, 192 k-points, bands at 104 k-points): 13 s on 16 vCPUs (AMD EPYC).", "r²SCAN single point with density of states (10 atoms, 72 k-points, 576-point k-mesh for the density of states): 58 s on 4 vCPUs (Intel Xeon).", "r²SCAN+SOC single point with density of states (10 atoms, 72 k-points, 576-point k-mesh for the density of states): 29 s on 16 vCPUs (AMD EPYC).", "Together these used 22 vCPU-minutes."]}}